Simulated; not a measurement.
{"formula": "NaGaHfCl6", "space_group": "P-31c", "property": "Bader charges", "method": {"name": "r²SCAN+rVV10, with Bader's analysis of the density", "program": "our DFT code", "known_error": "In our tests on over 100 crystals, our DFT code's and VASP's mean charges of an element differed by 0.01 e in the median, and by about 0.3 e at most, in perchlorates, where our DFT code's match a calculation with all the electrons."}, "notes": ["A Bader charge is not an oxidation state: in a salt it's usually smaller, and in an alloy it also counts how the atoms share the space.", "Our own script averages the atoms' charges, and gives any maximum of the density on a bond between two like atoms of a non-metal or metalloid to those atoms.", "The values leave out spin–orbit coupling.", "The remaining notes are on the crystal's structure and ground state.", "The gap of a halide in r²SCAN+rVV10 is typically 25 to 35% too narrow, by our tests."], "structure": {"cell": {"a": 6.826, "c": 12.107}, "sites": [["Na", "2c", "1/3", "2/3", 0.25], ["Ga", "2b", 0, 0, 0], ["Hf", "2d", "2/3", "1/3", 0.25], ["Cl", "12i", 0.0328, 0.3806, 0.6325]], "relaxed_in": "r²SCAN+rVV10", "starting_structure": "a calculated one from the Alexandria database"}, "values": {"mean_charges_e": {"Na": 0.88, "Ga": 0.8, "Hf": 2.5, "Cl": -0.7}, "mean_basin_volumes_Å3": {"Na": 9.0, "Ga": 23.7, "Hf": 11.5, "Cl": 32.8}}, "ground_state": {"method": "r²SCAN+rVV10", "program": "our DFT code", "energy_above_hull_meV_per_atom": 43, "magnetic_order": "none"}, "run_times": {"this_property": ["Our DFT code, r²SCAN+rVV10 single point with Bader charges (18 atoms, 75 k-points): 50 s on 4 vCPUs (Intel Xeon)."]}}